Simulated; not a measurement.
{"formula": "Nb2O2(Se2O5)(SeO3)2", "space_group": "Pc", "property": "a calculation that gave no result", "of": {"calculation": "the study of a defect", "settings": {"put": "Yb", "on": "Nb", "light": true}}, "method": {"name": "the study of a defect, for the crystal as relaxed in r²SCAN", "program": "VASP 6.6.1"}, "notes": ["The remaining notes are on the crystal's structure and ground state.", "The gap in r²SCAN is typically 20 to 30% too narrow, by our tests."], "structure": {"cell": {"a": 11.461, "b": 6.724, "c": 7.59, "beta": 108.95}, "sites": [["Nb", "2a", 0, 0.0043, 0], ["Nb", "2a", 0.3496, 0.4932, 0.8893], ["Se", "2a", 0.0126, 0.4442, 0.7393], ["Se", "2a", 0.336, 0.0567, 0.1524], ["Se", "2a", 0.6613, 0.4824, 0.4333], ["Se", "2a", 0.6739, 0.0709, 0.7794], ["O", "2a", 0.0034, 0.0781, 0.2282], ["O", "2a", 0.011, 0.2871, 0.5592], ["O", "2a", 0.168, 0.4784, 0.8323], ["O", "2a", 0.1828, 0.0144, 0.0538], ["O", "2a", 0.3327, 0.2156, 0.3279], ["O", "2a", 0.3552, 0.4212, 0.6647], ["O", "2a", 0.3595, 0.2133, 0.9899], ["O", "2a", 0.5305, 0.4727, 0.5034], ["O", "2a", 0.5879, 0.0995, 0.3288], ["O", "2a", 0.6775, 0.246, 0.964], ["O", "2a", 0.7669, 0.4157, 0.626], ["O", "2a", 0.8205, 0.0212, 0.3891], ["O", "2a", 0.9921, 0.287, 0.9028]], "relaxed_in": "r²SCAN", "starting_structure": "a calculated one from the Materials Project"}, "ground_state": {"method": "r²SCAN", "program": "our DFT code", "energy_above_hull_meV_per_atom": 0, "magnetic_order": "none"}, "notes_on_the_results": {"notes": ["Its levels aren't settled, since at a charge of −1 and −3 a run didn't finish or didn't settle."]}, "run_times": {"this_calculation": ["Our DFT code, r²SCAN single point (38 atoms, 18 k-points): 18 s on 4 vCPUs (AMD EPYC).", "Our DFT code, HSE06 single point with band energies (38 atoms, 18 k-points, bands at 1 k-point): 8.9 min on 16 vCPUs (Intel Xeon).", "Our DFT code, r²SCAN single point with band energies (38 atoms, 36 k-points, bands at 4 k-points): 10 s on 16 vCPUs (AMD EPYC).", "Our DFT code, r²SCAN DFPT Γ-point phonons, permittivity and Born charges with their ground state (38 atoms, 24 k-points, further k-points of its own for the field's response): 11 s on one H100 GPU."]}}